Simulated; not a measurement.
{"formula": "KNa2Pu2O7", "space_group": "Cmcm", "property": "magnetic ground state among collinear orders", "method": {"name": "r²SCAN", "program": "dft", "known_error": "On compounds of Ce, Yb and the actinides in our tests, it told rightly whether a magnet has a net moment or is an antiferromagnet in 29 of 41, and gave moments to 30 of 43 that have no magnetic order."}, "notes": ["The moments are spins alone, and a site's is that within a sphere whose radius is about 0.4 of its atom's shortest bond.", "A label such as Pu1 counts that element's sites, in the structure's order.", "The values with spin–orbit coupling rest on a further run, with no atom moved and the spins started along c. All the others leave it out. A small change in an actinide's spin doesn't show that the coupling matters little.", "A partly filled 5f shell has several states in r²SCAN, and a calculation can end in one that is up to 0.1 eV per atom above the lowest, with another gap and another ranking of the magnetic orders. An order of the 5f electrons can distort a crystal far more here than it really does: in our tests it strained a cubic one by 3.5%.", "The moments on plutonium are the spins alone, without the orbital moment, which opposes the spin and is usually as large or larger. The real moments on plutonium, and their order, may be quite different, or they may vanish.", "r²SCAN puts the filled 5f levels of plutonium too high and the empty ones too low, so the real gap may be much wider than r²SCAN's, as it was by 1.5 to 2 eV in our tests of three dioxides.", "With spin–orbit coupling a gap in r²SCAN is usually too narrow, so it needn't be nearer the real one than the gap without."], "caution": "Some of these results are doubtful; see the notes after them.", "values": {"magnetic_order": "ferromagnetic", "kind_of_order_is_decided_in_this_method": false, "net_moment_μB_per_formula_unit": 5.0, "magnetisation_T": 0.32, "site_moments_μB": {"Pu1": 2.56, "Pu2": 2.1, "O2": -0.14, "O1": -0.15, "O4": -0.11}, "with_spin_orbit": {"sizes_of_spin_moments_μB": {"Pu": {"from": 1.91, "to": 2.37}, "O": {"from": 0.01, "to": 0.13}}, "net_spin_moment_μB_per_formula_unit": 4.7}, "without_it_on_the_same_k_points": {"sizes_of_spin_moments_μB": {"Pu": {"from": 2.1, "to": 2.56}, "O": {"from": 0.02, "to": 0.15}}, "net_spin_moment_μB_per_formula_unit": 5.0}, "list_of_orders_from_another_structure_or_filling": [{"order": "spins opposed in all of the Pu–Pu pairs at 4.18 Å, half at 4.28 Å and half at 6.20 Å", "energy_meV_per_magnetic_atom": -45}, {"order": "spins opposed in none of the Pu–Pu pairs at 4.18 Å, half at 4.28 Å and half at 6.20 Å", "energy_meV_per_magnetic_atom": -31}, {"order": "spins opposed in all of the Pu–Pu pairs at 4.18 Å, none at 4.28 Å and none at 6.20 Å", "energy_meV_per_magnetic_atom": -5.2}, {"order": "spins opposed in all of the Pu–Pu pairs at 4.18 Å, none at 4.28 Å and all at 6.20 Å", "energy_meV_per_magnetic_atom": -4.3}, {"order": "parallel spins", "energy_meV_per_magnetic_atom": 0}, {"order": "spins opposed in all of the Pu–Pu pairs at 4.18 Å, all at 4.28 Å and half at 6.20 Å", "energy_meV_per_magnetic_atom": 0.2}]}, "structure": {"cell": {"a": 6.079, "b": 19.488, "c": 6.089}, "sites": [["K", "4c", 0, 0.2493, 0.25], ["Na", "8e", 0.2438, 0, 0], ["Pu", "4c", 0, 0.641, 0.25], ["Pu", "4c", 0, 0.8602, 0.25], ["O", "4c", 0, 0.5431, 0.25], ["O", "4c", 0, 0.7395, 0.25], ["O", "4c", 0, 0.9642, 0.25], ["O", "16h", 0.2357, 0.1425, 0.513]], "relaxed_in": "r²SCAN", "starting_structure": "a calculated one from the Alexandria database"}, "ground_state": {"method": "r²SCAN", "program": "dft", "energy_above_hull_meV_per_atom": 81}, "notes_on_the_results": {"notes": ["By their coarse meshes of k-points, the list's energies can be several meV off.", "The crystal's relaxation began in space group I4/mmm with 12 atoms in the primitive cell, and didn't keep that symmetry.", "The magnetic order is undecided, since an order that lay near or below parallel spins in rougher runs has no final run on this structure. The values are for the lowest that has one. The pairs that O bridges at over 140° are Pu–O–Pu at 4.27 Å (180°) and 4.30 Å (178°).", "This is the lowest state found from 13 collinear starts. The list's distances and energies, per Pu, are from rougher runs with fewer k-points, on the structure to which parallel spins first relaxed. With the two compared states relaxed and with the full k-points, the best other state (spins opposed in all of the pairs at 4.18 Å, none at 4.28 Å and all at 6.20 Å) lies 1.1 meV per Pu higher. The list leaves out further states, from +0.6 up.", "Parallel spins gain 171 meV per Pu on leaving the crystal's symmetry, under which the electrons share a degenerate level's orbitals equally. That comes from filling some of those orbitals rather than others, together with the distortion, and mostly from the filling if the atoms hardly move.", "Spin–orbit coupling, which the search of orders leaves out, splits an f shell's levels by itself, so the real crystal may gain nothing by distorting.", "Another order, which lay 45 meV per Pu below parallel spins in the rougher runs, has no final run on this state's structure. So their lead may be smaller.", "The list is from before parallel spins gained 171 meV per Pu, so its differences hold much of that gain, and aren't couplings of the spins."]}}